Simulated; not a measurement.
{"formula": "Sn6SiO8", "space_group": "P6_3mc", "property": "lattice thermal conductivity", "of": {"temperature_K": 300}, "method": {"name": "harmonic phonons by finite displacements in r²SCAN", "program": "Our DFT code for the forces and phonopy 4.13 for the interpolation, with our own scripts for the force constants and sums", "known_error": "In our tests of r²SCAN, 11 of 136 crystals with a measured structure had an imaginary mode, and in 7 crystals whose lowest mode was at 20i to 73i cm⁻¹, VASP's lay within 9 cm⁻¹ of it."}, "notes": ["The values leave out spin–orbit coupling.", "The remaining notes are on the crystal's structure and ground state.", "The gap in r²SCAN is typically 20 to 30% too narrow, by our tests."], "caution": "Some of these results are doubtful; see the notes after them.", "values": {"conductivity_W_per_m_K": null}, "structure": {"cell": {"a": 7.321, "c": 11.847}, "sites": [["Sn", "6c", 0.1723, 0.8277, 0], ["Sn", "6c", 0.4941, 0.5059, 0.2425], ["Si", "2b", "1/3", "2/3", 0.499], ["O", "2b", "1/3", "2/3", 0.3601], ["O", "2b", "1/3", "2/3", 0.9781], ["O", "6c", 0.1933, 0.8067, 0.1744], ["O", "6c", 0.4559, 0.5441, 0.546]], "relaxed_in": "r²SCAN", "starting_structure": "a measured one from the Crystallography Open Database"}, "ground_state": {"method": "r²SCAN", "program": "our DFT code", "energy_above_hull_meV_per_atom": 45, "magnetic_order": "none"}, "notes_on_the_results": {"notes": ["No conductivity was calculated, since the Boltzmann equation needs every phonon to be real.", "There are imaginary modes at 4 of the 4 wavevectors that were calculated. The lowest calculated mode is 90i cm⁻¹ at Γ. It has 62% of its kinetic energy on Sn and 38% on O, and moves the atoms mostly perpendicular to c. O moves furthest. So the crystal would distort at 0 K, unless zero-point motion prevents it. Heat can make such a structure stable, which harmonic phonons can't show."]}, "run_times": {"this_property": ["Our DFT code, r²SCAN single point, 88 runs: from 28 s (30 atoms, 144 k-points) to 3.8 min (60 atoms, 72 k-points) on 16 vCPUs (AMD EPYC), summing to 3.1 h.", "Our DFT code, r²SCAN DFPT permittivity and Born charges with their ground state (30 atoms, 48 k-points, further k-points of its own for the field's response): 54 s on 16 vCPUs (AMD EPYC).", "phonopy, phonon spectrum and thermal properties from given force constants (30 atoms): 6 s on 4 vCPUs (AMD EPYC).", "phonopy, phonon density of states from given force constants (30 atoms): 2 s on 4 vCPUs (AMD EPYC).", "Together these used 50 vCPU-hours."]}}